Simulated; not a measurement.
{"formula": "Sr5ZnGa6S15", "space_group": "Ama2", "property": "Bader charges", "method": {"name": "r²SCAN, with Bader's analysis of the density", "program": "our DFT code", "known_error": "In our tests on over 100 crystals, our DFT code's and VASP's mean charges of an element differed by 0.01 e in the median, and by about 0.3 e at most, in perchlorates, where our DFT code's match a calculation with all the electrons."}, "notes": ["Sites are numbered by element in the order of the structure's list, and are given only where an element's atoms differ by 0.05 e or more.", "A Bader charge is not an oxidation state: in a salt it's usually smaller, and in an alloy it also counts how the atoms share the space.", "Our own script averages the atoms' charges, and gives any maximum of the density on a bond between two like atoms of a non-metal or metalloid to those atoms.", "The remaining notes are on the crystal's structure and ground state.", "The gap in r²SCAN is typically 20 to 30% too narrow, by our tests."], "structure": {"cell": {"a": 22.425, "b": 18.333, "c": 6.209}, "sites": [["Sr", "4b", 0.25, 0.1507, 0], ["Sr", "8c", 0.111, 0.365, 0.0829], ["Sr", "8c", 0.112, 0.1484, 0.533], ["Zn", "4a", 0, 0, 0.0684], ["Ga", "4b", 0.25, 0.3055, 0.4685], ["Ga", "4b", 0.25, 0.4682, 0.1266], ["Ga", "8c", 0.0285, 0.1937, 0.0105], ["Ga", "8c", 0.1597, 0.4657, 0.6057], ["S", "4b", 0.25, 0.0058, 0.2698], ["S", "4b", 0.25, 0.1835, 0.5057], ["S", "4b", 0.25, 0.3449, 0.1094], ["S", "8c", 0.0014, 0.0962, 0.8228], ["S", "8c", 0.0051, 0.3039, 0.8559], ["S", "8c", 0.0834, 0.0027, 0.3034], ["S", "8c", 0.1289, 0.2013, 0.0522], ["S", "8c", 0.1582, 0.3428, 0.5858], ["S", "8c", 0.1677, 0.018, 0.7752]], "relaxed_in": "r²SCAN", "starting_structure": "a calculated one from the Open Quantum Materials Database"}, "values": {"mean_charges_e": {"Sr": 1.59, "Zn": 0.97, "Ga": 1.3, "S": -1.11}, "charges_of_unlike_sites_e": {"S1": -1.03, "S2": -1.25, "S3": -1.08, "S4": -1.07, "S5": -1.11, "S6": -1.06, "S7": -1.29, "S8": -1.05, "S9": -1.07}, "mean_basin_volumes_Å3": {"Sr": 19.5, "Zn": 13.2, "Ga": 12.2, "S": 30.3}}, "ground_state": {"method": "r²SCAN", "program": "our DFT code", "energy_above_hull_meV_per_atom": 28, "magnetic_order": "none"}, "run_times": {"this_property": ["Our DFT code, r²SCAN single point with Bader charges (54 atoms, 40 k-points): 2.0 min on 16 vCPUs (Intel Xeon)."]}}